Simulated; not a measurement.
{"formula": "Ti6Al2N", "space_group": "I4/mmm", "property": "magnetic moments under pressure", "method": {"name": "r²SCAN, from cells of slightly less and more volume with the shape and atoms relaxed, at 0 K", "program": "dft", "known_error": "In our tests of r²SCAN on three strongly magnetic metals, the net moment's fall with pressure was within 12% of the measured one in two of them, but three times too small in YFe₂, and in 29 crystals whose d ln m/d ln V was 1 or more, another meta-GGA found no magnetic order in half, and typically differed by a factor of two in the rest."}, "caution": "The crystal's structure or ground state is in some doubt; see the notes after the results.", "structure": {"cell": {"a": 5.845, "c": 7.949}, "sites": [["Ti", "4e", 0, 0, 0.2642], ["Ti", "8h", 0.2516, 0.2516, 0], ["Al", "4d", 0, 0.5, 0.25], ["N", "2a", 0, 0, 0]], "relaxed_in": "r²SCAN", "starting_structure": "a calculated one from the Alexandria database"}, "values": {"log_moment_slope_with_log_volume": null, "hydrostatic_bulk_modulus_GPa": 141}, "ground_state": {"method": "r²SCAN", "program": "dft", "energy_above_hull_meV_per_atom": 45, "magnetic_order": "ferromagnetic", "kind_of_order_is_decided_in_this_method": false}, "notes_on_the_results": {"notes": ["With 2% less and more volume (steps of 0.02 in ln V), and the shape and atoms relaxed, in the same magnetic order, the pressure changes by +2.89 and −2.75 GPa, which is a bulk modulus of 141 GPa. Each 1% of volume changes a by 0.23% and c by 0.54%.", "The moments are lost when squeezed, so no slope is given. From the squeezed cell to the stretched one, the integral of the spin density's size is 0.012, 0.093 and 0.102 μB per atom.", "The remaining notes are on the crystal's structure and ground state.", "Another structure of this formula, one built by analogy with a form of Ti₆Sn₂N, in space group P-3m1, lies 36 meV per atom below the crystal.", "The magnetic order is undecided, since the lowest states are too close to rank with confidence. DFT often gives a metal weak moments that the real one lacks, so this one's may not be real."]}, "run_times": {"this_property": ["r²SCAN relaxation in a fixed cell, 9 runs (9 atoms, 9×9×9 k-mesh, spin-polarised): from 16 s to 37 s (both of those: 3 steps) on 16 vCPUs (AMD EPYC), summing to 3.9 min."]}}